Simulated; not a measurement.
{"formula": "WRhIr2", "space_group": "Amm2", "property": "electric field gradients and quadrupole couplings", "method": {"name": "r²SCAN", "program": "dft", "known_error": "These runs use's own PAW data, which differ from the ground state's."}, "notes": ["The gradients are for atoms at rest. Vzz is the tensor's principal value of largest size. A coupling is the size of eQVzz/h, for the isotope's tabulated quadrupole moment Q (Stone, IAEA, INDC(NDS)-0833, 2021). A site's number counts its element's sites in the structure's order.", "Spin–orbit coupling is left out, which can move the gradients at and beside W and Ir. In our tests it moved some heavy elements' by next to nothing, and Bi's in Bi₂Se₃ by over half.", "We haven't compared a gradient at W1 and W2 with measurement, so the known error doesn't cover it."], "caution": "Some of these results are doubtful; see the notes after them.", "values": {"sites": {"W1": {"Vzz_1e21_V_per_m2": -11.0, "asymmetry": 0.42}, "W2": {"Vzz_1e21_V_per_m2": -2.23, "asymmetry": 0.78}, "Rh": {"Vzz_1e21_V_per_m2": -1.75, "asymmetry": 0.45}, "Ir1": {"Vzz_1e21_V_per_m2": -6.91, "asymmetry": 0.2, "Vzz_axis": "along a", "isotope": "191Ir", "quadrupole_coupling_size_MHz": 136, "highest_NQR_line_MHz": 68.6}, "Ir2": {"Vzz_1e21_V_per_m2": -3.07, "asymmetry": 0.6, "Vzz_axis": "along a", "isotope": "191Ir", "quadrupole_coupling_size_MHz": 60.5, "highest_NQR_line_MHz": 32.1}, "Ir3": {"Vzz_1e21_V_per_m2": -4.37, "asymmetry": 0.49, "Vzz_axis": "along a", "isotope": "191Ir", "quadrupole_coupling_size_MHz": 86.3, "highest_NQR_line_MHz": 44.9}}}, "structure": {"cell": {"a": 4.38, "b": 5.489, "c": 9.523}, "sites": [["W", "2a", 0, 0, 0], ["W", "2b", 0.5, 0, 0.3346], ["Rh", "4d", 0, 0.2489, 0.2508], ["Ir", "2a", 0, 0, 0.5016], ["Ir", "2b", 0.5, 0, 0.8345], ["Ir", "4e", 0.5, 0.2491, 0.5856]], "relaxed_in": "r²SCAN", "starting_structure": "a calculated one from the Open Quantum Materials Database"}, "ground_state": {"method": "r²SCAN", "program": "dft", "energy_above_hull_meV_per_atom": 0, "magnetic_order": "none"}, "notes_on_the_results": {"notes": ["By Löwdin's projections in the DFT code, Ir1's d orbitals hold 7.86 electrons, and dxy + dx²−y² − (dxz + dyz)/2 − dz² is +0.06, with z along the axis of Vzz; Ir2's d orbitals hold 7.87 electrons, and dxy + dx²−y² − (dxz + dyz)/2 − dz² is 0.00, with z along the axis of Vzz; Ir3's d orbitals hold 7.86 electrons, and dxy + dx²−y² − (dxz + dyz)/2 − dz² is +0.01, with z along the axis of Vzz. These counts move charge from anions to cations, so they compare only between sites with like neighbours, and to about 0.03 electron. A positive imbalance makes Vzz more positive, but uneven p orbitals, which aren't counted, often outweigh it.", "The gradient at Ir1, Ir2 and Ir3 is less sure than the known error says.", "At W1, W2 and Rh, a coarser mesh of k-points may change the gradient by up to a quarter, or by 0.04 × 10²¹ V/m² where it is small."]}, "run_times": {"this_property": ["r²SCAN single point with electric field gradients (8 atoms, 3,510 k-points): 2.7 min on 4 vCPUs (Intel Xeon).", "r²SCAN single point with electric field gradients on a coarser k-mesh as a check (8 atoms, 1,728 k-points): 3.3 min on 4 vCPUs (Intel Xeon).", "r²SCAN single point (8 atoms, 768 k-points): 41 s on 4 vCPUs (AMD EPYC).", "Together these used 27 vCPU-minutes."]}}